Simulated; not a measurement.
{"formula": "Na2PuAlH8", "space_group": "P2/m", "property": "band gap", "method": {"name": "HSE06, without phonons or spin–orbit coupling", "program": "dft", "known_error": "We have no test on such magnets, and in our tests on four magnetic dioxides of actinides HSE06 missed the measured gap by 0.3 eV on average."}, "notes": ["Whether the gap is direct is judged in the zone of the magnetic cell, which is twice as large as the crystal's primitive cell and folds its bands.", "Spin–orbit coupling, which is left out, splits the 5f bands of plutonium, and may change this gap markedly.", "HSE06 with spin–orbit coupling isn't set up here for magnets.", "The remaining notes are on the crystal's structure and ground state.", "A partly filled 5f shell has several states in r²SCAN, and a calculation can end in one that is up to 0.1 eV per atom above the lowest, with another gap and another ranking of the magnetic orders.", "r²SCAN puts the filled 5f levels of plutonium too high and the empty ones too low, so the real gap may be much wider than r²SCAN's.", "r²SCAN can choose the wrong magnetic order, or give one to a crystal that really has none."], "caution": "The crystal's structure or ground state is in some doubt; see the notes after the results.", "structure": {"cell": {"a": 3.68, "b": 5.643, "c": 6.055, "beta": 104.82}, "sites": [["Na", "2m", 0.3679, 0, 0.7208], ["Pu", "1b", 0, 0.5, 0], ["Al", "1f", 0, 0.5, 0.5], ["H", "2j", 0.5, 0.2476, 0], ["H", "2n", 0.3608, 0.5, 0.7394], ["H", "4o", 0.1549, 0.2721, 0.3408]], "relaxed_in": "r²SCAN", "starting_structure": "a calculated one from the Alexandria database"}, "values": {"band_gap_eV": 1.46, "gap_type": "direct", "least_direct_gap_eV": 1.46, "band_gap_with_spin_orbit_eV": null}, "ground_state": {"method": "r²SCAN", "program": "dft", "energy_above_hull_meV_per_atom": 57, "band_gap_eV": 0.25, "band_gap_with_spin_orbit_eV": 0.0, "magnetic_order": "antiferromagnetic"}, "notes_on_the_results": {"notes": ["The remaining notes are on the crystal's structure and ground state.", "The ground state's moments on plutonium are the spins alone, without the orbital moments that spin–orbit coupling brings. The real moments on plutonium, and their order, may be quite different, or they may vanish."]}, "run_times": {"this_property": ["HSE06 single point with band energies, 2 runs (24 atoms, 30 k-points, bands at 6 k-points, spin-polarised): 5.6 to 6.5 min each on 16 vCPUs (Intel Xeon).", "PBEsol+U single point, 2 runs (24 atoms, 12 k-points, spin-polarised): 8 to 11 s each on 4 vCPUs (Intel Xeon).", "PBEsol+U single point (24 atoms, 12 k-points, spin-polarised): 17 s on 16 vCPUs (Intel Xeon).", "PBEsol+U search for the lowest filling of the orbitals (24 atoms, 12 k-points, spin-polarised, light settings): 57 s on 4 vCPUs (Intel Xeon).", "Together these used 3.4 vCPU-hours."]}}